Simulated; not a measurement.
{"formula": "KCoPO4·H2O", "space_group": "Pc", "property": "phonon spectrum", "method": {"name": "harmonic phonons by finite displacements in r²SCAN+U", "program": "The DFT code for the forces and phonopy 4.13 for the interpolation, with our own scripts for the force constants and sums", "known_error": "In our tests of r²SCAN on magnetic insulators, mostly with a U, the highest optical frequency at Γ, without any longitudinal shift, was typically 1% from the measured one and at worst 35% (17 crystals), and the entropy, which lacks the spins' part, up to 22% too low (4)."}, "notes": ["The force constants are from frozen waves at 8 distinct wavevectors, on a superlattice that is at least 9 Å across.", "Its magnetic state has less symmetry than its space group, as has any distortion that comes with it, which can split modes, and where it makes two kinds of one named point, the softer is listed.", "The LO–TO splitting is from Born charges and ε∞ found by perturbation theory with PBEsol+U, on the crystal as relaxed in PBEsol+U, with a U of 3.32 eV on Co, so the longitudinal modes and the highest frequency are less sure than the rest.", "The optical frequencies at Γ are without the shift of the longitudinal modes.", "On a superlattice under 10 Å across the displacements may be off by 5% or more, since it has few of the long waves on which they rest.", "The sums over the modes are given whether or not the crystal survives to each temperature, and leave out anharmonicity, thermal expansion and the spins' part.", "An instability between the calculated wavevectors could be missed, as could a weak one to a uniform strain.", "The Debye temperature is that of a Debye spectrum with the same mean frequency, and can lie far from the usual one, which rests on the sound waves.", "The dispersion's lines are in the reciprocal axes of the conventional cell, and run from Γ up to the wave that doubles the primitive cell. A point with * is interpolated, which is least sure for the lowest branches, and can make a real mode imaginary. At ζ = 0 the longitudinal modes have their shift for that direction. On a superlattice under 10 Å across, a low mode with * can be off by half or more, as one was in our test of HfVGe. The moments make some equivalent directions unlike. Each line is only one of those, and its indices don't say which.", "Wavevectors q are in the reciprocal axes of the conventional cell.", "The remaining notes are on the crystal's structure and ground state.", "In our tests on oxides, the gap in r²SCAN with a U missed measured ones by 0.5 eV on average, and was about as often too wide as too narrow.", "r²SCAN+U can choose the wrong magnetic order, or give one to a crystal that really has none."], "caution": "The crystal's structure or ground state is in some doubt; see the notes after the results.", "structure": {"cell": {"a": 4.786, "b": 8.251, "c": 7.184, "beta": 128.95}, "sites": [["K", "2a", 0, 0.0443, 0], ["Co", "2a", 0.1202, 0.4853, 0.9952], ["H", "2a", 0.476, 0.3097, 0.8903], ["H", "2a", 0.6522, 0.2933, 0.1632], ["P", "2a", 0.5607, 0.2859, 0.5001], ["O", "2a", 0.215, 0.377, 0.2862], ["O", "2a", 0.4248, 0.2868, 1], ["O", "2a", 0.4915, 0.1062, 0.4958], ["O", "2a", 0.6452, 0.3695, 0.7266], ["O", "2a", 0.8676, 0.3127, 0.4892]], "relaxed_in": "r²SCAN+U (U = 2.3 eV on Co)", "starting_structure": "a calculated one from the Materials Project"}, "values": {"has_imaginary_modes": false, "highest_frequency_cm-1": 3544, "optical_frequencies_at_gamma_cm-1": [73, 87, 97, 112, 115, 124, 133, 137, 157, 158, 162, 170, 186, 196, 205, 215, 226, 229, 249, 252, 252, 263, 271, 281, 295, 303, 319, 408, 416, 450, 461, 482, 486, 540, 544, 568, 568, 618, 629, 823, 829, 878, 878, 909, 923, 927, 936, 1007, 1025, 1100, 1152, 1586, 1590, 3453, 3458, 3500, 3502], "highest_longitudinal_frequency_at_gamma_cm-1": 3544, "frequencies_at_zone_boundary_cm-1": {"q = (0, 1/2, 0)": [29, 46, 71, 76, 85, 90, 107, 110, 129, 140, 149, 151, 157, 161, 170, 188, 195, 205, 217, 220, 240, 249, 251, 253, 265, 269, 281, 292, 305, 345, 408, 417, 452, 460, 482, 486, 539, 556, 567, 569, 618, 632, 837, 840, 877, 878, 909, 928, 933, 936, 1007, 1026, 1152, 1164, 1587, 1589, 3454, 3457, 3500, 3502], "q = (0, 1/2, 1/2)": [73, 73, 89, 89, 109, 109, 121, 121, 133, 133, 154, 154, 168, 168, 193, 193, 210, 210, 223, 223, 239, 239, 249, 249, 255, 255, 287, 287, 324, 324, 417, 417, 455, 455, 519, 519, 541, 541, 560, 560, 627, 627, 831, 832, 881, 881, 923, 923, 970, 970, 1022, 1022, 1122, 1122, 1577, 1577, 3453, 3454, 3521, 3521], "q = (1/2, 1/2, 1/2)": [74, 74, 84, 84, 103, 103, 121, 121, 141, 141, 150, 151, 158, 158, 179, 179, 206, 206, 228, 228, 230, 230, 252, 252, 255, 255, 279, 279, 301, 301, 422, 422, 475, 475, 486, 486, 539, 539, 575, 576, 622, 622, 831, 831, 878, 878, 924, 924, 928, 928, 1060, 1060, 1118, 1118, 1595, 1595, 3460, 3460, 3507, 3507], "q = (1/2, 0, 0)": [77, 81, 104, 105, 121, 123, 124, 129, 131, 138, 147, 159, 173, 174, 178, 184, 187, 193, 213, 219, 226, 233, 247, 248, 257, 258, 275, 290, 314, 319, 423, 448, 466, 472, 513, 523, 534, 544, 562, 563, 636, 637, 823, 827, 880, 880, 916, 918, 947, 951, 1052, 1052, 1109, 1112, 1575, 1577, 3459, 3465, 3504, 3505], "q = (0, 0, 1/2)": [78, 78, 80, 80, 104, 104, 122, 122, 133, 133, 158, 158, 165, 165, 193, 193, 207, 207, 226, 226, 241, 241, 247, 247, 264, 264, 284, 284, 323, 323, 417, 417, 455, 455, 519, 520, 540, 540, 563, 563, 626, 626, 825, 826, 881, 881, 922, 922, 976, 976, 1026, 1026, 1116, 1116, 1577, 1577, 3454, 3454, 3523, 3523], "q = (1/2, 0, 1/2)": [80, 80, 94, 94, 103, 104, 111, 111, 136, 136, 150, 150, 156, 156, 179, 179, 200, 200, 226, 226, 232, 232, 252, 252, 259, 259, 279, 279, 306, 306, 422, 422, 473, 473, 486, 486, 539, 539, 575, 576, 623, 623, 826, 826, 878, 879, 924, 924, 928, 928, 1065, 1065, 1115, 1115, 1595, 1595, 3460, 3460, 3507, 3507], "q = (1/2, 1/2, 0)": [90, 92, 103, 107, 111, 113, 124, 132, 138, 142, 157, 168, 169, 173, 177, 181, 189, 193, 213, 217, 225, 235, 246, 246, 255, 257, 267, 284, 317, 318, 426, 448, 465, 471, 513, 522, 534, 544, 561, 564, 635, 639, 828, 829, 878, 881, 917, 918, 948, 952, 1052, 1052, 1110, 1111, 1575, 1577, 3460, 3464, 3504, 3505]}, "dispersion_cm-1": {"(ζ, 0, 0)": {"ζ = 0": [0, 0, 0, 77, 87, 98, 112, 115, 124, 133, 137, 157, 158, 162, 170, 186, 196, 210, 226, 228, 245, 251, 252, 256, 271, 273, 281, 295, 310, 319, 408, 424, 450, 461, 485, 486, 544, 544, 568, 572, 629, 630, 823, 829, 878, 879, 923, 924, 936, 939, 1025, 1049, 1100, 1154, 1590, 1590, 3458, 3459, 3502, 3506], "ζ = 1/4*": [61, 66, 91, 99, 103, 111, 117, 122, 124, 131, 143, 156, 161, 162, 176, 182, 196, 200, 221, 225, 235, 239, 249, 251, 259, 260, 281, 290, 312, 313, 423, 440, 457, 468, 494, 494, 538, 539, 571, 572, 633, 635, 823, 828, 879, 879, 919, 921, 944, 946, 1040, 1052, 1103, 1131, 1583, 1584, 3459, 3461, 3504, 3506], "ζ = 1/2": [77, 81, 104, 105, 121, 123, 124, 129, 131, 138, 147, 159, 173, 174, 178, 184, 187, 193, 213, 219, 226, 233, 247, 248, 257, 258, 275, 290, 314, 319, 423, 448, 466, 472, 513, 523, 534, 544, 562, 563, 636, 637, 823, 827, 880, 880, 916, 918, 947, 951, 1052, 1052, 1109, 1112, 1575, 1577, 3459, 3465, 3504, 3505]}, "(0, ζ, 0)": {"ζ = 0": [0, 0, 0, 73, 87, 97, 112, 118, 125, 137, 149, 158, 162, 168, 176, 186, 196, 205, 215, 227, 229, 249, 252, 254, 263, 272, 281, 296, 303, 344, 409, 416, 450, 461, 482, 486, 540, 554, 568, 568, 618, 632, 829, 842, 878, 878, 909, 927, 932, 936, 1007, 1026, 1152, 1159, 1586, 1590, 3453, 3459, 3500, 3503], "ζ = 1/4*": [20, 30, 48, 73, 88, 93, 107, 116, 126, 143, 148, 158, 161, 163, 169, 187, 196, 205, 216, 224, 235, 249, 251, 253, 264, 270, 281, 294, 304, 344, 408, 417, 451, 461, 482, 486, 540, 555, 567, 568, 618, 632, 832, 842, 877, 878, 909, 928, 932, 936, 1007, 1026, 1151, 1161, 1586, 1590, 3453, 3458, 3500, 3502], "ζ = 1/2": [29, 46, 71, 76, 85, 90, 107, 110, 129, 140, 149, 151, 157, 161, 170, 188, 195, 205, 217, 220, 240, 249, 251, 253, 265, 269, 281, 292, 305, 345, 408, 417, 452, 460, 482, 486, 539, 556, 567, 569, 618, 632, 837, 840, 877, 878, 909, 928, 933, 936, 1007, 1026, 1152, 1164, 1587, 1589, 3454, 3457, 3500, 3502]}, "(0, 0, ζ)": {"ζ = 0": [0, 0, 0, 77, 87, 97, 112, 115, 124, 133, 139, 157, 159, 162, 170, 187, 196, 215, 224, 226, 235, 251, 252, 261, 270, 271, 283, 295, 305, 319, 408, 427, 452, 461, 486, 520, 542, 544, 568, 569, 618, 629, 823, 829, 878, 878, 923, 927, 936, 990, 1013, 1025, 1100, 1152, 1586, 1590, 3453, 3458, 3502, 3538], "ζ = 1/4*": [38, 39, 80, 96, 101, 107, 113, 117, 128, 132, 141, 152, 162, 165, 178, 189, 196, 211, 226, 228, 234, 245, 253, 256, 268, 270, 286, 294, 312, 318, 412, 424, 453, 458, 497, 523, 541, 542, 566, 566, 621, 628, 824, 828, 879, 880, 922, 925, 952, 987, 1019, 1026, 1103, 1139, 1582, 1584, 3453, 3456, 3510, 3534], "ζ = 1/2": [78, 78, 80, 80, 104, 104, 122, 122, 133, 133, 158, 158, 165, 165, 193, 193, 207, 207, 226, 226, 241, 241, 247, 247, 264, 264, 284, 284, 323, 323, 417, 417, 455, 455, 519, 520, 540, 540, 563, 563, 626, 626, 825, 826, 881, 881, 922, 922, 976, 976, 1026, 1026, 1116, 1116, 1577, 1577, 3454, 3454, 3523, 3523]}}, "density_of_states": {"bin_width_cm-1": 200, "percent_of_modes": [28, 22, 17, 3, 13, 7, 0, 3, 0, 0, 0, 0, 0, 0, 0, 0, 0, 7]}, "mean_frequency_cm-1": 673, "mean_frequency_by_element_cm-1": {"K": 125, "Co": 201, "H": 1707, "P": 632, "O": 473}, "debye_temperature_of_the_mean_frequency_K": 1292, "widest_gap_cm-1": 1856, "branch_groups": [{"branches": 30, "range_cm-1": [0, 345], "kinetic_energy_percent": {"O": 52, "K": 20, "Co": 19}}, {"branches": 4, "range_cm-1": [408, 476], "kinetic_energy_percent": {"O": 91}}, {"branches": 6, "range_cm-1": [482, 576], "kinetic_energy_percent": {"O": 60, "H": 24, "P": 15}}, {"branches": 2, "range_cm-1": [614, 639], "kinetic_energy_percent": {"O": 70, "P": 19}}, {"branches": 2, "range_cm-1": [823, 842], "kinetic_energy_percent": {"H": 92}}, {"branches": 2, "range_cm-1": [877, 881], "kinetic_energy_percent": {"H": 89}}, {"branches": 4, "range_cm-1": [909, 991], "kinetic_energy_percent": {"O": 73, "P": 22}}, {"branches": 2, "range_cm-1": [1007, 1071], "kinetic_energy_percent": {"O": 61, "P": 37}}, {"branches": 2, "range_cm-1": [1100, 1164], "kinetic_energy_percent": {"O": 56, "P": 43}}, {"branches": 2, "range_cm-1": [1575, 1597], "kinetic_energy_percent": {"H": 93}}, {"branches": 2, "range_cm-1": [3453, 3468], "kinetic_energy_percent": {"H": 96}}, {"branches": 2, "range_cm-1": [3500, 3544], "kinetic_energy_percent": {"H": 92}}], "zero_point_energy_meV_per_atom": 125.2, "vibrational_free_energy_meV_per_atom": {"50 K": 125, "100 K": 124, "200 K": 115, "298 K": 100, "600 K": 25, "1000 K": -124}, "vibrational_entropy_J_per_K_mol_atoms": {"50 K": 1.2, "100 K": 4.7, "200 K": 11.7, "298 K": 17.3, "600 K": 30.0, "1000 K": 40.9}, "isochoric_heat_capacity_J_per_K_mol_atoms": {"50 K": 2.9, "100 K": 7.4, "200 K": 12.7, "298 K": 15.7, "600 K": 20.2, "1000 K": 22.2}, "isochoric_specific_heat_at_298_K_J_per_g_K": 0.745, "mean_on_site_force_constant_N_per_m": {"K": 41, "Co": 177, "H": 266, "P": 991, "O": 369}, "rms_displacement_along_one_axis_at_298_K_Å": {"K": 0.13, "Co": 0.09, "H": 0.172, "P": 0.082, "O": 0.11}, "rms_displacement_along_one_axis_at_0_K_Å": {"K": 0.062, "Co": 0.043, "H": 0.139, "P": 0.042, "O": 0.063}, "rms_displacement_by_axis_at_298_K_Å": {"K": {"a": 0.12, "b": 0.14, "c": 0.127}, "Co": {"a": 0.093, "b": 0.09, "c": 0.086}, "H": {"a": 0.183, "b": 0.173, "c": 0.17}, "P": {"a": 0.082, "b": 0.083, "c": 0.081}, "O": {"a": 0.103, "b": 0.114, "c": 0.107}}}, "ground_state": {"method": "r²SCAN+U", "program": "dft", "energy_above_hull_meV_per_atom": 1, "magnetic_order": "antiferromagnetic"}, "notes_on_the_results": {"notes": ["The zone's boundary is listed only where a wave doubles the cell. The softest mode there has 46% of its kinetic energy on O, 34% on Co and 15% on P.", "The forces are those of its calculated antiferromagnetic order at 0 K.", "The remaining notes are on the crystal's structure and ground state.", "The crystal's relaxation began in space group Pm with 20 atoms in the primitive cell, and didn't keep that symmetry."]}, "run_times": {"this_property": ["r²SCAN+U single point, 541 runs (spin-polarised): from 36 s (40 atoms, 32 k-points) to 2.8 min (80 atoms, 16 k-points) on 16 vCPUs (AMD EPYC), summing to 12 h.", "PBEsol+U single point, 2 runs (40 atoms, 36 k-points, spin-polarised): 25 to 58 s each on 16 vCPUs (AMD EPYC).", "PBEsol+U search for the lowest filling of the orbitals (40 atoms, 8 k-points, spin-polarised, light settings): 4.9 min on 4 vCPUs (AMD EPYC).", "PBEsol+U relaxation, 2 runs (40 atoms, spin-polarised): 70 s (36 k-points, 10 steps) and 76 s (112 k-points, 2 steps) on 16 vCPUs (AMD EPYC).", "PBEsol+U single point with band energies, 2 runs (40 atoms, 112 k-points, spin-polarised): 69 s (bands at 22 k-points) and 2.2 min (bands at 124 k-points) on 16 vCPUs (AMD EPYC).", "PBEsol+U DFPT permittivity and Born charges with their ground state (40 atoms, 45 k-points, 96-point k-mesh for the field's response in a reduced basis, spin-polarised): 12 min on 16 vCPUs (AMD EPYC).", "phonopy, phonon spectrum and thermal properties from given force constants (20 atoms): 9 s on 4 vCPUs (AMD EPYC).", "phonopy, phonon density of states from given force constants (20 atoms): 4 s on 4 vCPUs (AMD EPYC).", "phonopy, phonon dispersion from given force constants (20 atoms): 2 s on 4 vCPUs (AMD EPYC).", "Together these used 204 vCPU-hours."]}}